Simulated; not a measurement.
{"formula": "Ta5Mo4Co", "space_group": "P4/mmm", "property": "orbital make-up of the electronic states", "method": {"name": "r²SCAN, with Löwdin's projections of the states", "program": "our DFT code", "known_error": "In our tests on 61 crystals, our DFT code and VASP agreed within 0.05 eV on a centre and 1 point on a share nine times in ten, but another choice of orbitals often changes a share by 10 to 60% of itself, and typically moves a centre by 0.1 eV, or by 0.3 for an early metal's d and 0.7 for a metal's p."}, "notes": ["Our DFT code projects the states on free atoms' orbitals, made orthogonal by Löwdin's method, and our own script averages over energy, so counts and shares are approximate.", "A shell's centre is the mean energy of the middle 80% of its filled states, over all its element's atoms, and its marks are the means around their 10% and 90% points. Its count includes its share of the bonds, so a formally empty shell has one too.", "Energies are from the Fermi level, and states are counted down to −12 eV, or −17 for Ta 5d and Mo 4d. A shell may have gaps between its marks, so its centre is a mean and needn't be a level. Weight in a distant band can pull a mark far out, and the centre too.", "Densities of states are of both spins, and are converged to about 5%, except beside narrow peaks and in dips. Those at the Fermi level are averaged over about 0.1 eV, so beside a steep edge they take in its tail.", "The rest of the states lies in shells that aren't named, such as most elements' outer s, or in no orbital, as between the atoms. Most metals' empty p shells aren't projected on, so their neighbours' counts and shares take in part of that weight.", "These states are calculated without spin–orbit coupling, which would split Ta 5d.", "The remaining notes are on the crystal's structure and ground state.", "r²SCAN puts the magnetic metals Cr, Fe and Co too low in energy beside many of their compounds, so one that has been made can seem unstable, most of all where that element is among its competing phases.", "A non-collinear magnetic order, of which none was calculated, may be lower.", "r²SCAN can give a metal moments that are too large, or that the real one lacks, and can choose the wrong order."], "caution": "The crystal's structure or ground state is in some doubt; see the notes after the results.", "values": {"filled_shells": {"Ta 5d": {"electrons_per_atom": 3.9, "centre_eV": -2.26, "lower_mark_eV": -4.2, "upper_mark_eV": -0.6}, "Mo 4d": {"electrons_per_atom": 5.3, "centre_eV": -2.1, "lower_mark_eV": -4.1, "upper_mark_eV": -0.6}, "Co 3d": {"electrons_per_atom": 7.7, "centre_eV": -2.63, "lower_mark_eV": -4.2, "upper_mark_eV": -1.2}}, "states_at_the_fermi_level_per_eV_per_atom": 0.66, "mean_states_per_eV_per_atom_in_ranges_from_the_fermi_level": {"−1.5 to 0 eV": 1.14, "−0.3 to 0 eV": 0.71, "0 to 0.3 eV": 0.61, "0 to 1.5 eV": 0.53}, "shares_at_the_fermi_level_percent": {"Mo 4d": 39, "Ta 5d": 38, "Co 3d": 7, "the rest": 17}, "states_at_the_fermi_level_per_eV_per_atom_of_its_element": {"Ta 5d": 0.5, "Mo 4d": 0.65, "Co 3d": 0.43}}, "structure": {"cell": {"a": 3.203, "c": 15.828}, "sites": [["Ta", "1a", 0, 0, 0], ["Ta", "2g", 0, 0, 0.2044], ["Ta", "2g", 0, 0, 0.405], ["Mo", "2h", 0.5, 0.5, 0.1017], ["Mo", "2h", 0.5, 0.5, 0.3063], ["Co", "1d", 0.5, 0.5, 0.5]], "relaxed_in": "r²SCAN", "starting_structure": "a calculated one from the Alexandria database"}, "ground_state": {"method": "r²SCAN", "program": "our DFT code", "energy_above_hull_meV_per_atom": 19, "magnetic_order": "ferromagnetic", "kind_of_order_is_decided_in_this_method": false}, "notes_on_the_results": {"notes": ["Within 1.5 eV of the Fermi level the density of states, per eV and atom and averaged over about 0.1 eV, is highest (1.47) at −0.95 eV. Within 1.5 eV of the Fermi level it is lowest (0.28) at +0.75 eV.", "The remaining notes are on the crystal's structure and ground state.", "The magnetic order is undecided, since the lowest states are too close to rank with confidence."]}, "run_times": {"this_property": ["Our DFT code, r²SCAN single point with density of states (10 atoms, 363 k-points, 2,000-point k-mesh for the density of states, spin-polarised): 47 s on 16 vCPUs (AMD EPYC)."]}}